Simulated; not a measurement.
{"formula": "SrO2", "space_group": "C2/c", "property": "surface energy and band edges", "of": {"face": "(1 1 0)", "termination": "O, with Sr at 0.77 Å beneath it as cut"}, "method": {"name": "r²SCAN on a slab, with HSE06 for the band edges that are marked so", "program": "dft", "known_error": "In our tests on ten faces, ionisation energies were on average 0.4 eV off in HSE06 and 0.8 in r²SCAN, and up to 1.1 and 1.7 too low (MgO), and seven faces' affinities 0.3 and 0.4 eV off on average, and up to 0.9 and 1.2; the surface energy is untested."}, "notes": ["The band edges given are the crystal's own.", "Broken O–O bonds may be left dangling, and a face that rebonds can have a far lower energy and other band edges.", "The surface stress is rough: in our test on one face of a metal, it went from 0.8 to 1.9 N/m with the mesh and the thickness.", "The cut breaks 14.5 Sr–O (2.56 to 2.57 Å) and 3.6 O–O (1.49 Å) bonds per nm², for the two new faces together.", "The slab is bare and stoichiometric. A learned potential (PET-OMat) chose its cut and starting positions, from which r²SCAN relaxed it, with its middle held. A reconstruction may have been missed.", "The remaining notes are on the crystal's structure and ground state.", "The gap in r²SCAN is typically 20 to 30% too narrow, by our tests."], "caution": "Some of these results are doubtful; see the notes after them.", "structure": {"cell": {"a": 7.241, "b": 3.811, "c": 7.443, "beta": 118.89}, "sites": [["Sr", "4e", 0, 0.1621, 0.25], ["O", "8f", 0.2347, 0.1639, 0.082]], "relaxed_in": "r²SCAN", "starting_structure": "a calculated one from the Open Quantum Materials Database", "slab": {"atoms": 42, "thickness_A": 22.9, "surface_cell": {"a": 4.09, "b": 6.79, "gamma": 82.3}}}, "values": {"surface_energy_J_per_m2": 1.1, "ionisation_energy_eV": 5.27, "electron_affinity_eV": 1.68, "ionisation_energy_hse06_eV": 5.67, "electron_affinity_hse06_eV": 0.57, "work_function_eV": 5.06, "gap_at_face_eV": 0.0, "tensile_surface_stress_averaged_over_directions_N_per_m": 0.0, "outer_atoms_move_out_from_slab_middle_A": {"O": -0.3}}, "ground_state": {"method": "r²SCAN", "program": "dft", "energy_above_hull_meV_per_atom": 6, "magnetic_order": "none"}, "notes_on_the_results": {"notes": ["The face has states of its own at the Fermi level. Moments or a larger reconstruction could open a gap and lower the energy.", "HSE06 was run on a mesh that is coarse for a slab with no gap, so its band edges are less sure.", "HSE06 changes the step in potential across the face by 0.4 eV, far more than usual, so its band edges are less sure.", "The remaining notes are on the crystal's structure and ground state.", "The crystal lies 6 meV per atom above another structure of this formula, one from OQMD in space group C2/c too but with its atoms arranged differently."]}, "run_times": {"this_property": ["The learned potential PET-OMat, first guess at the structure, which DFT may not use (6 atoms): 11 s on 4 vCPUs (AMD EPYC).", "The learned potential PET-OMat, screening and relaxations of candidate slabs, 3 runs (at most 128 atoms): from 56 s (1 face) to 4.8 min (15 faces) on 16 vCPUs (AMD EPYC), summing to 7.0 min.", "r²SCAN relaxation in a fixed cell, 7 runs (cell with vacuum): from 11 s (30 atoms, 15 k-points, 3 steps) to 59 s (42 atoms, 54 k-points, 4 steps) on 16 vCPUs (AMD EPYC), summing to 2.8 min.", "r²SCAN single point, 5 runs: from 7 s (6 atoms, 144 k-points) to 32 s (30 atoms, 18 k-points, cell with vacuum) on 4 vCPUs (AMD EPYC), summing to 91 s.", "r²SCAN single point, 7 runs: from 11 s (30 atoms, 15 k-points, cell with vacuum) to 1.8 min (42 atoms, 112 k-points, cell with vacuum) on 16 vCPUs (AMD EPYC), summing to 4.0 min.", "r²SCAN single point with band energies, 2 runs (42 atoms, cell with vacuum): 36 s (18 k-points, bands at 26 k-points) and 49 s (15 k-points, bands at 35 k-points) on 16 vCPUs (AMD EPYC).", "r²SCAN single point with band energies, 2 runs (6 atoms, bands at 1 k-point): 5 s (64 k-points) and 6 s (81 k-points) on 4 vCPUs (AMD EPYC).", "HSE06 single point with band energies (6 atoms, 64 k-points, bands at 5 k-points): 9 s on 16 vCPUs (AMD EPYC).", "HSE06 single point, 3 runs (30 atoms, cell with vacuum): from 37 s (8 k-points) to 63 s (15 k-points) on 16 vCPUs (AMD EPYC), summing to 2.3 min.", "Together these used 4.8 vCPU-hours.", "These runs were for 3 cuts of its faces together."]}}